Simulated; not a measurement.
{"title": "Dissociative adsorption, on bare amorphous InGaZnO₄: BCl₃ dissociates at its bond to Cl", "sort": "dissociative adsorption", "process": "Steps of this sort occur in chemical vapour and atomic layer deposition. These molecules and this surface are one of many combinations that were calculated for comparison, and need not be a working process.", "equation": "BCl₃ → BCl₂* + Cl*", "notation": "A star marks what is bound to the surface.", "surface": "bare amorphous InGaZnO₄", "molecules": ["BCl₃, boron trichloride"], "series": [{"series": "on several surfaces: BCl₃ dissociates at its bond to Cl", "what_changes": "the surface", "here": "bare amorphous InGaZnO₄"}, {"series": "on bare amorphous InGaZnO₄: MCl₃ dissociates at its bond to Cl", "what_changes": "the central atom M", "here": "B"}], "method": {"slab": "The slab was cut from a glass that the learned potential PET-MAD-S 1.6 quenched from the melt, and that r²SCAN+rVV10 relaxed to zero stress. Its lower part is held, and carries three split water molecules. That potential placed the water, and annealed the slab, and r²SCAN+rVV10 then chose among several forms. This is one patch of 1.2 nm² of one glass, whose sites differ from each other and from other patches'. For this record DFT relaxed all but the 49 held atoms of the slab's 93 (Ga₁₂In₁₂Zn₁₂H₆O₅₁), in a periodic cell of 10.83 by 10.76 Å at 88° (1.16 nm²) that is 27.5 Å high. Any DFT that went into making the slab beforehand, as for its lattice constants, was done in our DFT code, another plane-wave PAW code.", "dft": "Plane-wave PAW DFT in VASP 6.6.1, with a cutoff of 500 eV, the Γ point alone, Gaussian smearing of 0.01 eV and a dipole correction. Each gas is one molecule in a box, at the same cutoff. The PAW datasets are VASP's B_GW, Cl_h, Ga_d, H_GW, In_d, O_GW_new and Zn_GW, whose projectors are applied in real space on slabs. Structures were converged on r²SCAN+rVV10's own forces, to 0.03 eV/Å unless a doubt says otherwise, by our optimiser, in which a learned potential only chooses the next point. Each energy is then a single point from a fresh start, with its total moment held at a whole number. Where a closed shell on a slab had orbitals that polarise easily, or a narrow gap, a start with opposed moments was tried too, and a triplet if that won, if the gap was narrow or, in r²SCAN+rVV10, if one atom had filled and empty levels close together. A molecule with a small gap was tried at other total moments. Other methods began from r²SCAN+rVV10's moments, and on a slab kept an open shell's total. The lowest state is given, and that search can miss a lower one. The values in HSE06-D3(BJ), rev-vdW-DF2 and RPBE are such single points on r²SCAN+rVV10's structures, and not those methods' own minima or saddles. RPBE has no dispersion term, so can put a state that dispersion binds, as it does a large adsorbed molecule, far too high. Short launches in RPBE start each run, seed its spins, and print the charges of r²SCAN+rVV10's orbitals, which they then hold still. Their energies and forces, of which VASP can warn, aren't used.", "search": "Paths were searched with the potential PET-MAD (PET-MAD-S 1.6, learned from r²SCAN without spin), with D3(BJ) added. From 16 choices of reacting atoms it relaxed 203 poses with the bonds half made, tried to climb from 32 of them to saddles, and drove the bonds from 20 other starts, and found 14 paths, repeats included. The choices were of these sorts: with the molecule's B brought to an O atom bonded to two Ga, and its Cl to a Zn atom bonded to three O; with the molecule's B brought to an O atom bonded to one Ga and one In, and its Cl to an In atom bonded to four O, across the bond between those; with the molecule's B brought to an O atom bonded to one Ga and one In, and its Cl to a Ga atom bonded to four O; with the molecule's B brought to an O atom bonded to two Ga, and its Cl to a Ga atom bonded to four O, across the bond between those; with the molecule's B brought to an O atom bonded to two Ga and one Zn, and its Cl to a Zn atom bonded to three O, across the bond between those; with the molecule's B brought to an O atom bonded to three Zn, and its Cl to a Zn atom bonded to three O, across the bond between those; with the molecule's B brought to an O atom bonded to one Ga and one In, and its Cl to a Ga atom bonded to four O, across the bond between those; with the molecule's B brought to an O atom bonded to one Ga, one In and one Zn, and its Cl to a Zn atom bonded to three O, across the bond between those. A second learned potential made 162 further searches for saddles and relaxed 200 poses of the adsorbed gas. One of the lowest paths was then tried in DFT. A lower path, or another reaction altogether, may exist. Any barrier between the gas and the path's start wasn't searched for in DFT.", "zero_point_terms": "They are harmonic, from the vibrations of 10 atoms at and around the reacting bonds, with all the others held. Each is for r²SCAN+rVV10's own states, and needn't suit a method whose value is between others. DFT's are from central differences of 0.03 Å, which soften the turning of an X–H, so that a free H₂'s or HF's reads up to about 200i cm⁻¹. "}, "known_errors": ["This sort of step missed our check against measurements. Against 2 measured activation energies of water's and methanol's sticking on Si(001), with zero-point terms added, r²SCAN+rVV10 was off by 0.45 eV on average (123% of their mean size), and too low in each. On the same structures the error was 0.27 eV (74%) in HSE06-D3(BJ), 0.33 eV (92%) in rev-vdW-DF2, 0.15 eV (40%) in RPBE. An apparent activation energy of sticking is only a rough measure of the saddle's energy from the gas. No precursor was checked. These checks, and any counts of repeated searches, are from calculations in our DFT code, another code. On our DFT code's structures for 81 cases, VASP's barriers and energies differed from that code's by a mean 0.016 eV in r²SCAN+rVV10 (1.4% of their mean size), by 0.009 eV or less in HSE06-D3(BJ) and RPBE (under 1%), and by 0.031 eV in rev-vdW-DF2 (3%). In the 38 quickest of 64 cases that were repeated whole, r²SCAN+rVV10's values differed by a median 0.013 eV (1%). But three of those searches ended with another path or site, and had values up to fourfold, or 1.5 eV, apart.", "In 97 random steps of this kind, searched with one potential, a second search with twice the tries found a path more than 0.1 eV lower, or one with no barrier, in 16, where barriers averaged 0.9 eV. Three slower ones hadn't ended, and neither search can find a mechanism that wasn't among its routes.", "In our DFT code, a finer k-mesh moved barriers and reaction energies by under 0.01 eV on average (under 1%), and by 0.17 eV at most.", "Energies are electronic ones, extrapolated to no smearing, with no zero-point, thermal or entropy terms and no spin–orbit coupling. They hold for this slab and coverage, and the slab's size wasn't varied for this case."], "reacting_bonds": {"site_and_mechanism": "with the molecule's B brought to an O atom bonded to three Zn, and its Cl to a Zn atom bonded to three O, across the bond between those", "bonds_to_form": ["B94–O61", "Cl95–Zn73"], "bonds_to_break": ["B94–Cl95"], "bonds_free_to_break_or_stay": ["O61–Zn73"]}, "outcome": "No barrier was found along this path. DFT followed it downhill to the reacted state. It starts 0.44 eV below the reactants apart, with the gas's nearest atom 3.3 Å from one of the surface's.", "values": [{"quantity": "barrier from the path's start to its end", "definition": "No saddle was found, in r²SCAN+rVV10. The other methods didn't test that.", "eV": {"r²SCAN+rVV10": 0.0}}, {"quantity": "reaction energy", "definition": "The energy of the path's end less that of the reactants apart. It's negative where the step releases energy. The product is the minimum in which this path ends, and may not be the lowest.", "eV": {"r²SCAN+rVV10": -3.19, "HSE06-D3(BJ)": -3.21, "rev-vdW-DF2": -2.75, "RPBE": -1.68}, "agreement": "The slab's 3 methods with dispersion agree on the sign, and span 0.46 eV, or 14% of r²SCAN+rVV10's value. RPBE, without dispersion, has the same sign as r²SCAN+rVV10.", "zero_point_term_to_add_eV": {"r²SCAN+rVV10": 0.04}}, {"quantity": "reaction energy to the lowest product found", "definition": "The same equation's energy, to the lowest product of a separate search over sites and conformers, which a learned potential proposed and DFT relaxed. No path to that product was calculated. This case's series take this value. Its route or site, before it relaxed: with the molecule's B brought to an O atom bonded to two Ga, and its Cl to a Ga atom bonded to four O, across the bond between those. In it O66 is bonded to B94 and Ga83; Ga81 is bonded to O67, O79, O69 and Cl96; B94 is bonded to O66, Cl95 and Cl97; Cl96 is bonded to Ga81.", "eV": {"r²SCAN+rVV10": -3.31, "HSE06-D3(BJ)": -3.39, "rev-vdW-DF2": -2.9, "RPBE": -2.13}, "agreement": "The slab's 3 methods with dispersion agree on the sign, and span 0.49 eV, or 15% of r²SCAN+rVV10's value. RPBE, without dispersion, has the same sign as r²SCAN+rVV10."}], "notes": ["HSE06-D3(BJ)'s exact exchange is on VASP's coarser grid (PRECFOCK = Fast). "], "states": {"about": "All of these are r²SCAN+rVV10's, unless a key names another method. An atom's number is its place in the cell, and a bonded neighbour is any atom within about 1.3 times the sum of the covalent radii, which at a saddle can be a mere contact. Energies count from the surface before the step, with any arriving gas far away. Stiff vibrations are the harmonic ones above 1300 cm⁻¹, of the atoms around the reacting bonds alone. A slab's gap and edges are those of the whole thin slab at its k-points, surface states and underside included, so they aren't the material's own. Where a molecule has no bound empty level, its LUMO is a state of its box. The dipole is the whole cell's, and is positive where its positive end is on top. Bader's charges are from VASP's smooth valence density, in basins that critic2 found, and in tests lay up to 0.23 e from those of our DFT code (about 6% of Si's, and 10% of H's). ", "in_order": [{"state": "the surface before the step", "is": "a minimum", "lengths_Å": {"O61–Zn73": 1.83}, "bonded_neighbours_Å": {"O61": "Zn73 1.83, Zn75 1.91, Zn60 1.93", "Zn73": "O69 1.82, O61 1.83, O80 2.07"}, "bader_charges_e": {"O61": -1.19, "Zn73": 1.25}, "gap_eV": {"r²SCAN+rVV10": 1.92, "HSE06-D3(BJ)": 2.99}, "band_edges_from_the_vacuum_eV": {"r²SCAN+rVV10": {"highest_filled": -7.24, "lowest_empty": -5.32}, "HSE06-D3(BJ)": {"highest_filled": -8.02, "lowest_empty": -5.03}}, "dipole_e_Å": -1.21}, {"state": "the arriving gas", "is": "a molecule of BCl₃", "lengths_Å": {"B94–Cl95": 1.74}, "bonded_neighbours_Å": {"B94": "Cl95 1.74, Cl96 1.74, Cl97 1.74", "Cl95": "B94 1.74"}, "bader_charges_e": {"B94": 2.09, "Cl95": -0.69}, "homo_lumo_gap_eV": {"r²SCAN+rVV10": 5.67, "HSE06-D3(BJ)": 6.54}}, {"state": "the path's start", "is": "no minimum, but the point from which DFT's free relaxation began, as the potential's search placed it", "energy_eV": -0.44, "lengths_Å": {"B94–O61": 3.25, "Cl95–Zn73": 3.59, "B94–Cl95": 1.75, "O61–Zn73": 1.84}}, {"state": "the path's end", "is": "a minimum", "energy_eV": -3.19, "lengths_Å": {"B94–O61": 1.32, "Cl95–Zn73": 2.29, "B94–Cl95": 4.33, "O61–Zn73": 2.0}, "stiff_vibrations_per_cm": [1372], "bonded_neighbours_Å": {"O61": "B94 1.32, Zn75 1.98, Zn73 2.00", "Zn73": "O69 1.85, O61 2.00, O80 2.02, Cl95 2.29", "B94": "O61 1.32, Cl97 1.73, Cl96 1.82", "Cl95": "Zn62 2.27, Zn73 2.29"}, "bader_charges_e": {"O61": -1.48, "Zn73": 1.29, "B94": 2.17, "Cl95": -0.58, "sum over the atoms from the gas": 0.21}, "gap_eV": {"r²SCAN+rVV10": 1.79, "HSE06-D3(BJ)": 2.84}, "dipole_e_Å": -1.31, "other_bonds_since_the_reactants": "Zn62–Cl95 formed, and Zn60–O61 parted"}]}, "structures": {"about": "Positions in Å of the reacting groups and the atoms that hold them, with the vacuum along +z. The slab is periodic in its plane, so two bonded atoms may be printed a cell apart. The minima and saddles are r²SCAN+rVV10's.", "the path's start": "Zn60 3.88 8.47 14.37; O61 2.53 8.75 15.73; Zn62 -1.51 10.86 15.42; O69 -0.39 6.86 16.51; Zn73 0.83 8.07 15.90; Zn75 1.91 10.42 15.05; O80 -0.14 9.59 14.89; B94 3.34 8.80 18.88; Cl95 1.64 9.00 19.27; Cl96 4.30 10.20 18.50; Cl97 4.05 7.23 18.94", "the path's end": "Zn60 4.32 8.95 13.83; O61 2.20 9.02 16.31; Zn62 -1.40 11.01 15.90; O69 -0.41 6.86 16.65; Zn73 0.26 8.58 16.54; Zn75 1.79 10.42 14.97; O80 -0.06 9.69 14.88; B94 3.33 8.84 16.97; Cl95 -0.69 10.16 17.88; Cl96 4.65 10.05 16.62; Cl97 3.64 7.54 18.06"}, "run_times": ["search for the step's paths with the learned potential PET-MAD and D3(BJ) (97 atoms): 3,232 s on 16 vCPUs (AMD EPYC).", "first guesses at the step's saddles with the learned potential PET-MAD and D3(BJ) (97 atoms): 295 s on 16 vCPUs (AMD EPYC).", "searches for saddles and their ends with a learned potential, and not DFT, 3 runs (97 atoms): 34 to 165 s each on one shared H100.", "turning groups about their bonds, with no energies: 2 s on 4 vCPUs (Intel Xeon).", "relaxations with a learned potential, and not DFT, 2 runs (97 atoms): 28 to 64 s each on one shared H100.", "checks of the proposed structures with the learned potential PET-MAD and D3(BJ), 2 runs (97 atoms): 17 to 211 s each on 8 vCPUs (AMD EPYC).", "r²SCAN+rVV10 relaxation in VASP, with the learned potential PET-MAD choosing the steps, 10 runs (93 to 97 atoms): 895 to 6,296 s each on 32 vCPUs (AMD EPYC, Intel Xeon).", "r²SCAN+rVV10 single point in VASP, after a rough start in RPBE, 11 runs (93 to 97 atoms): 655 to 2,153 s each on 32 vCPUs (AMD EPYC, Intel Xeon).", "r²SCAN+rVV10 relaxation of a molecule in VASP, with the learned potential PET-MAD choosing the steps (4 atoms): 182 s on 8 vCPUs (AMD EPYC).", "r²SCAN+rVV10 single point of a molecule in VASP, after a rough start in RPBE (4 atoms): 108 s on 8 vCPUs (AMD EPYC).", "r²SCAN+rVV10 search for saddles and their ends in VASP, with the learned potential PET-MAD choosing the steps (97 atoms): 6,966 s on 32 vCPUs (AMD EPYC).", "search for the lowest product with the learned potential PET-MAD and D3(BJ) (97 atoms): 319 s on 16 vCPUs (AMD EPYC).", "rev-vdW-DF2 single point in VASP, after a rough start in RPBE, 3 runs (93 to 97 atoms): 1,210 to 1,792 s each on 16 vCPUs (AMD EPYC).", "RPBE single point in VASP, after a rough start in RPBE, 3 runs (93 to 97 atoms): 1,130 to 1,670 s each on 16 vCPUs (AMD EPYC).", "HSE06-D3(BJ) single point in VASP, after a rough start in RPBE, 3 runs (93 to 97 atoms): 1,309 to 1,569 s each on 32 vCPUs (AMD EPYC).", "rev-vdW-DF2 single point of a molecule in VASP, after a rough start in RPBE (4 atoms): 46 s on 8 vCPUs (Intel Xeon).", "RPBE single point of a molecule in VASP, after a rough start in RPBE (4 atoms): 14 s on 8 vCPUs (Intel Xeon).", "HSE06-D3(BJ) single point of a molecule in VASP, after a rough start in RPBE (4 atoms): 34 s on 8 vCPUs (AMD EPYC).", "r²SCAN+rVV10 force constants by finite differences in VASP, 2 runs (93 to 97 atoms): 4,498 to 10,710 s each on 32 vCPUs (AMD EPYC, Intel Xeon).", "r²SCAN+rVV10 force constants by finite differences in VASP (4 atoms): 737 s on 8 vCPUs (AMD EPYC)."]}